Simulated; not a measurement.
{"formula": "Mn2GeS4", "space_group": "Pnma", "property": "electric field gradients and quadrupole couplings", "method": {"name": "r²SCAN", "program": "dft", "known_error": "In our tests on 74 crystals, none a known magnet or with a U, 83 quadrupole couplings lay typically 10% from the measured ones, but small ones can be far off, and in four salts with nearly degenerate d orbitals Fe's Mössbauer splittings were mostly 1.6 to 3 times too large."}, "notes": ["The gradients are for atoms at rest. Vzz is the tensor's principal value of largest size. A coupling is the size of eQVzz/h, for the isotope's tabulated quadrupole moment Q (Stone, IAEA, INDC(NDS)-0833, 2021). A site's number counts its element's sites in the structure's order.", "The gradients are those of the magnetic state, whose order, uneven filling of the orbitals or slight distortion can give a site a gradient or an asymmetry that the structure's symmetry forbids. Where it makes a site's atoms differ, the largest is given. An NQR line leaves out the hyperfine field of that order, which would split it.", "The remaining notes are on the crystal's structure and ground state.", "r²SCAN can choose the wrong magnetic order, or give one to a crystal that really has none."], "caution": "The crystal's structure or ground state is in some doubt; see the notes after the results.", "values": {"sites": {"Mn1": {"Vzz_1e21_V_per_m2": -0.81, "asymmetry": 0.65, "Vzz_axis": "at 58° to its shortest bond (to S)", "isotope": "55Mn", "quadrupole_coupling_size_MHz": 6.46, "highest_NQR_line_MHz": 1.81}, "Mn2": {"Vzz_1e21_V_per_m2": 1.4, "asymmetry": 0.19, "Vzz_axis": "at 83° to its shortest bond (to S)", "isotope": "55Mn", "quadrupole_coupling_size_MHz": 11.1, "highest_NQR_line_MHz": 3.32}, "Ge": {"Vzz_1e21_V_per_m2": -2.14, "asymmetry": 0.51, "isotope": "73Ge", "quadrupole_coupling_size_MHz": 10.2, "highest_NQR_line_MHz": 1.66}, "S1": {"Vzz_1e21_V_per_m2": 12.2, "asymmetry": 0.4, "isotope": "33S", "quadrupole_coupling_size_MHz": 20.4, "highest_NQR_line_MHz": 10.5}, "S2": {"Vzz_1e21_V_per_m2": 15.4, "asymmetry": 0.13, "isotope": "33S", "quadrupole_coupling_size_MHz": 25.9, "highest_NQR_line_MHz": 13.0}, "S3": {"Vzz_1e21_V_per_m2": 12.5, "asymmetry": 0.24, "isotope": "33S", "quadrupole_coupling_size_MHz": 21.0, "highest_NQR_line_MHz": 10.6}}}, "structure": {"cell": {"a": 12.717, "b": 7.403, "c": 6.021}, "sites": [["Mn", "4a", 0, 0, 0], ["Mn", "4c", 0.2287, 0.25, 0.4933], ["Ge", "4c", 0.4105, 0.25, 0.9146], ["S", "4c", 0.0702, 0.25, 0.7426], ["S", "4c", 0.4073, 0.25, 0.2789], ["S", "8d", 0.1677, 0.5157, 0.2495]], "relaxed_in": "r²SCAN", "starting_structure": "a calculated one from the Materials Project"}, "ground_state": {"method": "r²SCAN", "program": "dft", "energy_above_hull_meV_per_atom": 0, "magnetic_order": "antiferromagnetic"}, "notes_on_the_results": {"notes": ["By Löwdin's projections, Mn1's d orbitals hold 5.33 electrons, and dxy + dx²−y² − (dxz + dyz)/2 − dz² is −0.01, with z along the axis of Vzz; Mn2's d orbitals hold 5.33 electrons, and dxy + dx²−y² − (dxz + dyz)/2 − dz² is +0.03, with z along the axis of Vzz. These counts move charge from anions to cations, so they compare only between sites with like neighbours, and to about 0.03 electron. A positive imbalance makes Vzz more positive, but uneven p orbitals, which aren't counted, often outweigh it.", "The remaining notes are on the crystal's structure and ground state.", "Without a U, the gap in r²SCAN of a compound with moments on an open d shell can be several times too narrow."]}, "run_times": {"this_property": ["r²SCAN single point with electric field gradients (28 atoms, 90 k-points, spin-polarised): 48 s on 16 vCPUs (AMD EPYC).", "r²SCAN single point (28 atoms, 90 k-points, spin-polarised): 68 s on 16 vCPUs (AMD EPYC).", "Together these used 31 vCPU-minutes."]}}